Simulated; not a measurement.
{"formula": "CsKSnO3", "space_group": "C2/c", "property": "effective masses", "method": {"name": "r²SCAN without spin–orbit coupling or phonons, as the bare bands' conductivity masses, averaged over each edge's carriers at 300 K", "program": "The DFT code and BoltzTraP2 26.3.1", "known_error": "In our tests against HSE06 with spin–orbit coupling, r²SCAN's mean masses were 8% off for the electrons of 12 semiconductors and 13% off for the holes of nine, which were mostly too light."}, "notes": ["A carrier's mass is the harmonic mean over directions.", "The distance to the next band is the least at one k-point, among the states within 0.1 eV of the edge.", "Coordinates of k are in the reciprocal axes of the conventional cell.", "The remaining notes are on the crystal's structure and ground state.", "The gap in r²SCAN is typically 20 to 30% too narrow, by our tests."], "structure": {"cell": {"a": 6.435, "b": 12.554, "c": 5.864, "beta": 97.98}, "sites": [["Cs", "4e", 0, 0.2407, 0.25], ["K", "4e", 0, 0.9129, 0.25], ["Sn", "4e", 0, 0.5503, 0.25], ["O", "4e", 0, 0.7049, 0.25], ["O", "8f", 0.2004, 0.4733, 0.4953]], "relaxed_in": "r²SCAN", "starting_structure": "a calculated one from the Alexandria database"}, "values": {"electron_mass_mₑ": 0.45, "electron_masses_by_direction_mₑ": {"at 3° from c": 0.38, "along b": 0.45, "at 3° from the normal to the bc plane": 0.53}, "electron_density_of_states_mass_mₑ": 0.44, "effective_density_of_conduction_states_at_300_K_per_cm3": 7.4e+18, "conduction_bottom_at": "Γ", "distance_to_the_next_conduction_band_eV": 2.39, "hole_mass_mₑ": 2.8, "hole_masses_by_direction_mₑ": {"along c": 0.98, "normal to the bc plane": 40, "along b": 42}, "hole_density_of_states_mass_mₑ": 9.4, "effective_density_of_valence_states_at_300_K_per_cm3": 7.2e+20, "valence_top_at": "zone-boundary point k = (0, 1, 0)", "distance_to_the_next_valence_band_eV": 0.0}, "ground_state": {"method": "r²SCAN", "program": "dft", "energy_above_hull_meV_per_atom": 0, "magnetic_order": "none"}, "run_times": {"this_property": ["r²SCAN single point with band energies, 5 runs (12 atoms, 45 k-points): from 8 s (bands at 77 k-points) to 24 s (bands at 297 k-points) on 16 vCPUs (Intel Xeon), summing to 78 s.", "r²SCAN single point with band energies (12 atoms, 45 k-points, bands at 1 k-point): 9 s on 4 vCPUs (Intel Xeon).", "BoltzTraP2, band interpolation and Boltzmann transport (12 atoms, 5 bands, 595 irreducible k-points): 9 s on 4 vCPUs (Intel Xeon).", "Together these used 22 vCPU-minutes."]}}